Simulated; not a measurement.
{"formula": "Ca3Pt3Ga8", "space_group": "C2/m", "property": "plasma frequency and Fermi velocity", "method": {"name": "r²SCAN", "program": "The DFT code and BoltzTraP2 26.3.1", "known_error": "In our tests on 28 metals, its plasma frequencies missed the measured ones by 13% in the median and were mostly too high, most of all in the magnets Fe and FeSn, at 1.7 and 2.6 times the measured."}, "notes": ["BoltzTraP2 interpolated the bands from 1566 irreducible k-points. The sums over the Fermi surface are at 300 K, without spin–orbit coupling. The plasma frequency is Drude's, unscreened. All electrons are taken to have one mean free path λ, which isn't calculated. Correlations that make electrons heavier are left out."], "structure": {"cell": {"a": 15.658, "b": 4.361, "c": 9.091, "beta": 124.13}, "sites": [["Ca", "2a", 0, 0, 0], ["Ca", "4i", 0.2891, 0, 0.2964], ["Pt", "2c", 0, 0, 0.5], ["Pt", "4i", 0.3474, 0, 0.9974], ["Ga", "4i", 0.1383, 0, 0.4246], ["Ga", "4i", 0.148, 0, 0.8582], ["Ga", "4i", 0.3448, 0, 0.7169], ["Ga", "4i", 0.4964, 0, 0.325]], "relaxed_in": "r²SCAN", "starting_structure": "a calculated one from the Alexandria database"}, "values": {"plasma_frequency_eV": 3.67, "rms_fermi_velocity_1e5_m_per_s": 5.33, "resistivity_times_mean_free_path_1e-16_ohm_m2": 21.6, "lowest_plasma_frequency_eV": 2.55, "highest_plasma_frequency_eV": 4.85, "resistivity_times_mean_free_path_along_best_axis_1e-16_ohm_m2": 12.5, "resistivity_times_mean_free_path_along_worst_axis_1e-16_ohm_m2": 41.5}, "ground_state": {"method": "r²SCAN", "program": "dft", "energy_above_hull_meV_per_atom": 29, "magnetic_order": "none"}, "notes_on_the_results": {"notes": ["The plasma frequency is 4.85 eV along b, 3.21 at 10° from the normal to the ab plane and 2.55 at 10° from a, with a root mean square of 3.67. On their own k-mesh, these sums have 0.33 states per eV and atom at the Fermi level.", "The resistivity times λ is 12.5 × 10⁻¹⁶ Ω m² along b, 28.7 at 8° from the normal to the ab plane and 41.5 at 8° from a, with a harmonic mean of 21.6."]}, "run_times": {"this_property": ["r²SCAN single point with band energies, 8 runs (14 atoms, 189 k-points): from 12 s (bands at 85 k-points) to 54 s (bands at 320 k-points) on 16 vCPUs, summing to 4.6 min.", "BoltzTraP2, band interpolation and Boltzmann transport, 4 runs (14 atoms, 7 bands): from 4 s (85 irreducible k-points) to 14 s (1,566 irreducible k-points) on 4 vCPUs (Intel Xeon), summing to 32 s.", "Together these used 76 vCPU-minutes."]}}